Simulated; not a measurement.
{"formula": "LaCu4Ga", "space_group": "F-43m", "property": "refractive index and optical absorption", "method": {"name": "r²SCAN by independent particles, moved to HSE06's gap, without excitons, local fields, phonons or spin–orbit coupling", "program": "dft", "known_error": "In our tests on 54 crystals with direct gaps over 1.2 eV, it missed the refractive index measured below the gap by 3% on average, while Abbe numbers were about a quarter too high, and absorption near the edge was often only half the measured."}, "notes": ["r²SCAN misplaces the f levels of La, so the transitions from or to them are unreliable.", "The onsets share the error of HSE06's gap. In our tests on 80 compounds of Cu or Ag, HSE06 missed the measured gap by 0.35 eV on average, and was usually too narrow.", "Coordinates of k are in the reciprocal axes of the conventional cell.", "The remaining notes are on the crystal's structure and ground state.", "In an intermetallic compound, boride, carbide or silicide of a transition metal, the gap in r²SCAN can be too wide as well as too narrow."], "caution": "Some of these results are doubtful; see the notes after them.", "structure": {"cell": {"a": 7.232}, "sites": [["La", "4a", 0, 0, 0], ["Cu", "16e", 0.6232, 0.6232, 0.6232], ["Ga", "4c", 0.25, 0.25, 0.25]], "relaxed_in": "r²SCAN", "starting_structure": "a calculated one from the Alexandria database"}, "values": {"refractive_index_at_long_wavelengths": 6.59, "electronic_permittivity": 43.5, "refractive_index_at_589_nm": 3.2, "abbe_number": null, "onset_of_direct_absorption_at_1_per_μm_eV": 0.74, "onset_above_band_gap_eV": 0.43, "onset_of_direct_absorption_at_10_per_μm_eV": 0.95, "direct_absorption_at_589_nm_per_μm": 100, "efficiency_of_an_ideal_solar_cell_0.5_μm_thick_by_direct_absorption_percent": 4.3}, "ground_state": {"method": "r²SCAN", "program": "dft", "energy_above_hull_meV_per_atom": 83, "magnetic_order": "none"}, "notes_on_the_results": {"notes": ["Every transition is moved up by 0.02 eV, which makes the least direct gap 0.74 eV, as in HSE06. The band gap in HSE06 is 0.30 eV, and without phonons nothing is absorbed between the two.", "The transition across r²SCAN's least direct gap, at a point near k = (0.41, 0.41, 0), is allowed: its Kane energy 2|p|²/m is 1.88 eV, as a mean over polarisations.", "Up to 8 eV, the mean ε₂, smoothed by 0.1 eV, has a peak of 85 at 1.3 eV.", "Light of 589 nm lies above the direct gap, so the index there is the real part of a complex one, which we haven't tested and which can change fast with the wavelength. The index doesn't rise from 656 nm to 486, where it is 3.86 and 2.01, so it has no Abbe number.", "Sunlight (AM1.5G) offers 68.9 mA/cm² above the band gap of 0.30 eV, of which a film 500 nm thick on a mirror, with no reflection at its front, absorbs 58.1 by direct transitions. With only the radiative loss of a perfect absorber with that gap, a film's efficiency would be 4.3%.", "The remaining notes are on the crystal's structure and ground state.", "Another structure of this formula, one built by analogy with a form of CeCu₄Ga, in space group Cmmm, lies 76 meV per atom below the crystal."]}, "run_times": {"this_property": ["HSE06 single point with band energies, 3 runs (6 atoms, 6×6×6 k-mesh): from 36 s (bands at 5 k-points) to 67 s (bands at 11 k-points) on 16 vCPUs (Intel Xeon), summing to 2.3 min.", "r²SCAN single point with independent-particle optics (6 atoms, 7×7×7 k-mesh, 83 bands, k·p interpolation between the k-points): 47 s on 4 vCPUs (Intel Xeon).", "r²SCAN single point with independent-particle optics (6 atoms, 7×7×7 k-mesh, 1 k-point for the optics, 21 empty bands): 20 s on 4 vCPUs (Intel Xeon).", "Together these used 42 vCPU-minutes."]}}